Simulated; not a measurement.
{"formula": "CuPd2O4", "space_group": "Fd-3m", "property": "magnetic ground state among collinear orders", "method": {"name": "r²SCAN+U (U = 3 eV on Cu)", "program": "dft", "known_error": "It can choose the wrong order, or give one to a crystal that really has none, and on three antiferromagnets of divalent Cu in our tests, r²SCAN with a U made the strongest coupling 1.3 to 1.9 times the measured one. Its competing phases and elements may have used any of our builds. Put on one zero, their energies agreed within 0.13 meV per atom in nine of ten, but about one magnetic run in fifty ended in another state."}, "caution": "Some of these results are doubtful; see the notes after them.", "values": {"magnetic_order": "none", "kind_of_order_is_decided_in_this_method": true, "net_moment_μB_per_formula_unit": 0.0}, "structure": {"origin_choice": 2, "cell": {"a": 8.641}, "sites": [["Cu", "8a", 0.125, 0.125, 0.125], ["Pd", "16d", 0.5, 0.5, 0.5], ["O", "32e", 0.2613, 0.2613, 0.2613]], "relaxed_in": "r²SCAN+U (U = 3 eV on Cu)", "starting_structure": "a calculated one from the Open Quantum Materials Database"}, "ground_state": {"method": "r²SCAN+U", "program": "dft", "energy_above_hull_meV_per_atom": 132}, "notes_on_the_results": {"notes": ["No lower state came from starting with parallel or opposed spins.", "The crystal comes out as a metal with its U, which suits insulators: a U favours moments, and an order of charges or orbitals that would open a gap can be missed."]}}